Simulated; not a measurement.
{"formula": "Tm2O3", "space_group": "Ia-3", "property": "band gap", "method": {"name": "HSE06, without phonons or spin–orbit coupling", "program": "our DFT code"}, "notes": ["HSE06's band edges were sought on its k-mesh, at points where the ground state's bands lie at or near their edges, and where its own levels pointed to a narrower gap. So a place that symmetry doesn't fix is usually taken from those bands, and is only rough.", "Real 4f levels can lie within the gap, and absorb light below it.", "Coordinates of k are in the reciprocal axes of the conventional cell.", "The remaining notes are on the crystal's structure and ground state.", "Tm is calculated as trivalent, with its 4f electrons held in the core, so their moment and levels are left out. Its PAW file is pslibrary's, regenerated with an added f projector that was set by agreement with VASP.", "Tm's empty 4f level may really lie below the conduction band, and narrow the gap."], "caution": "The crystal's structure or ground state is in some doubt; see the notes after the results.", "values": {"band_gap_eV": 5.63, "gap_type": "indirect, but nearly direct", "valence_top_at": "near k = (0.4, 0, 0)", "conduction_bottom_at": "Γ", "least_direct_gap_eV": 5.65, "least_direct_gap_at": "Γ"}, "measured": ["The measured band gap is 5.4 eV, at an unstated temperature, by optical measurements, taken here to be of the form with space group Ia-3 (quoted by Gillen et al., arXiv:1208.0503, 2012). The calculation holds the 4f electrons of Tm in the core, and so leaves out their levels, which may set a measured gap.", "A measured gap includes the effects of vibrations and of spin–orbit coupling, which usually narrow it, and an optical one is lower again by the exciton's binding. Where the gap is indirect, a value that isn't said to be direct or indirect may be the lowest direct gap.", "Measured: band gap 5.4 eV (optical edge).", "Measured: band gap 5.4 eV."], "structure": {"cell": {"a": 10.385}, "sites": [["Tm", "8a", 0, 0, 0], ["Tm", "24d", 0.2833, 0, 0.25], ["O", "48e", 0.0979, 0.1412, 0.6299]], "relaxed_in": "r²SCAN", "starting_structure": "a measured one from the Crystallography Open Database"}, "ground_state": {"method": "r²SCAN", "program": "our DFT code", "energy_above_hull_meV_per_atom": 0, "band_gap_eV": 4.63, "magnetic_order_without_4f_moments": "none"}, "notes_on_the_results": {"notes": ["At their nearest, the two edges' k-points lie 0.24 Å⁻¹ apart.", "The remaining notes are on the crystal's structure and ground state.", "Learned potentials relaxed some other structures of this formula and put them higher, and DFT didn't calculate them, so one may still be lower."], "on_the_method": {"known_error": "In our tests on crystals other than halides to which it gave 4 to 6 eV, HSE06 missed 14 measured band gaps by 0.4 eV on average, nearly always too narrow, and 28 edges of absorption by as much, either way."}}, "run_times": {"this_property": ["Our DFT code, HSE06 single point with band energies (40 atoms, 3×3×3 k-mesh, bands at 4 k-points): 7.5 min on 32 vCPUs (AMD EPYC)."]}}